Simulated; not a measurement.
{"step": "WBr5* → WBr4* + Br*", "covered_by": "N(CH3)2*, 4 in the cell, or 3.2 a nm²", "face": "tetragonal WSi₂(112)", "about": "Part of a network of reactions for the thermal atomic layer deposition of WSi2 on itself. The slab was cut from the crystal at rev-vdW-DF2's lattice (a = 3.226, c = 7.858 Å), and is 8.4 Å thick, with its lowest 57% of atoms held and Si outermost. In rev-vdW-DF2 it had the lowest surface energy of 19 endings of 9 low-index faces that aren't polar, each in its smallest cell, at chemical potentials midway between those of the film's equilibria with its two neighbouring solids. In rev-vdW-DF2's tests of this slab with Cl, CO and an adatom, a finer k-mesh than the energies' moved an energy of adsorption by up to 0.005 eV (0.3%), a wider cell (where the site was the same) by 0.04 eV (2.4%), and more held layers by 0.09 eV (5.5%), where the percentages are of those energies' mean size. Its outer atoms shift off their symmetric places, in patterns that lie within 0.02 eV a cell of one another. The film is taken to be this form of the crystal, though it may grow in another, or be amorphous.", "method": "Plane-wave PAW DFT in our DFT code. rev-vdW-DF2 made the structures and vibrations, from starts that learned potentials proposed, and r²SCAN+rVV10, optB88-vdW and RPBE are single points on those structures. optB88-vdW is close kin to rev-vdW-DF2, so their agreement shows little. RPBE has no dispersion, so it binds large fragments too weakly, to the slab and to each other. A star marks what is adsorbed. Energies are electronic, with no zero-point energy unless they say so. PET-MAD ran with D3 dispersion. The slab is W24Si60, with its lowest 48 atoms held, in a cell of 1.24 nm² by 25 Å, with a dipole correction. Its k-mesh is 2×2 shifted for structures and 3×3 for energies, which are extrapolated from a Gaussian smearing of 0.2 eV. Each energy had a search for lower electronic states. rev-vdW-DF2's also tested for a magnet, and the other methods have spin only where it found one. In a bond or a structure the slab's atoms are marked (s) and the layer's (l), and z is from the slab's highest atom under the layer alone. Atoms count as bonded within 1.22 times the sum of their covalent radii plus 0.1 Å, and hollows of different stacking aren't told apart. Wavenumbers are with the slab held still, so by the reduced mass the stretch of a bond to one of its atoms is too low, by up to about half where that atom is much the lighter. The layer is held still too, so the stretch of a heavy atom's bond to one of its light atoms can be several times too low. The layer's copies are spectators, and whatever the equation names is added to them. Every structure has that same count, which stay whole on the slab but are arranged anew, and its energy is taken against the layer alone, as its own search arranged it, which needn't be the lowest way. What is added can squeeze the spectators into the rest of a small cell, which can cost more than on a wide face at this coverage. Only a metal atom that is added, bare or in a complex, may bond to spectators, and not if one of its ligands is their like. Any other bond to one counts as another species, and so as another step. Whether such a layer would form, or last at a process's temperature, isn't tested here. Each reactant and product is at its lowest found, in a cell of its own with the whole layer. But WBr5* was sought by landing the free molecule, so a lower form may lie behind a barrier. A path may pass through such a form, and the values still count from the given one.", "the_layer_alone_in_rev-vdW-DF2": {"copies_by_their_bonds": {"N to 1 Si": 4}}, "search": "The learned potential PET-MAD began 18 scans and 40 guesses with the bonds half made, tried tops in 64 further arrangements of the spectators, and refined the lowest. DFT tried 2 of its lowest paths, and a lower one may exist. Moves between sites, of the spectators too, are taken to be faster than the step.", "known_errors": ["Against 15 barriers of small molecules on Ru, Rh, Ir and NiAl, derived from measurements (three are those of functionals that match molecular beams, one of them RPBE), the mean absolute error was 0.41 eV (46% of the mean size) in rev-vdW-DF2, 0.50 (55%) in r²SCAN+rVV10, 0.35 (39%) in optB88-vdW and 0.16 (18%) in RPBE. On average rev-vdW-DF2 put the 7 from the gas 0.56 eV (77%) too low, the 5 splittings on the surface 0.29 eV (31%) too low and the 3 recombinations 0.28 eV (22%) too high. In rev-vdW-DF2, 29 differences between them of over 0.2 eV (0.87 on average) were 58% off, and 86% had the right sign. So rev-vdW-DF2 missed our pass mark (0.2 eV and 25%, with differences under 50% off and 85% right in sign). RPBE met it. Trends between faces are barely tested. No measured case had a halogen, a precursor or a large ligand, or was on Mo or a silicide.", "In all 26 whole reactions that were checked against tabulated enthalpies (of metal halides, carbonyls and RuO₄), all four methods put the way from the gaseous precursor to the film too far uphill, by a mean 1.6 to 1.9 eV a molecule (47% to 57% of the mean size). Their spread doesn't show this error, and how it's shared among the steps is unknown.", "That check is of clean faces. Among spectators only two values were checked, water's binding among O on Ru and CO's barrier to burning among O on Rh (with 0.44 of a layer, against the measured 0.5), and the mean absolute error was 0.18 eV (20% of the mean size) in rev-vdW-DF2, 0.33 (37%) in r²SCAN+rVV10, 0.18 (21%) in optB88-vdW and 0.27 (30%) in RPBE. These are too few for a pass.", "A lower arrangement may exist. A fragment that is no step's reactant has seldom had such a start.", "Of 161 random states and tops on covered faces, a search twice as long from another seed found one lower by over 0.1 eV for 29 (18%), by 1.12 eV at most, and only a higher one for 25. It found one for 1 of the 2 that had none.", "In 14 random cases with no spin in the narrower cells, VASP's r²SCAN+rVV10 gave the saddles' heights over their two ends within 0.008 eV of this program's on average (1.0% of their mean size), and 0.04 eV at worst."], "outcome": "The top is a saddle that was converged on DFT's forces, with a negative curvature along its mode. DFT relaxations from its two sides gave the structures before and after it. Those could stop at 0.05 eV/Å, so either may be a shelf and no true minimum.", "top_above_the_reactants_eV": {"covered": {"rev-vdW-DF2": 0.61, "r²SCAN+rVV10": 0.57, "optB88-vdW": 0.5, "RPBE": 0.64, "range": "0.14 eV, 24% of their mean size (0.11 eV without RPBE)"}, "clean": {"rev-vdW-DF2": 0.11, "r²SCAN+rVV10": 0.09, "optB88-vdW": 0.09, "RPBE": -0.02}}, "top_above_the_free_molecule_eV": {"covered": {"rev-vdW-DF2": -1.16, "r²SCAN+rVV10": -1.39, "optB88-vdW": -1.22, "RPBE": 2.23, "range": "3.62 eV, 241% of their mean size (0.23 eV without RPBE)", "signs": "differ, but only by RPBE's"}, "clean": {"rev-vdW-DF2": -3.3, "r²SCAN+rVV10": -3.66, "optB88-vdW": -3.29, "RPBE": -1.77}}, "rise_of_the_top_from_the_clean_face_eV": {"rev-vdW-DF2": 2.15, "r²SCAN+rVV10": 2.27, "optB88-vdW": 2.07, "RPBE": 4.0, "range": "1.93 eV, 74% of their mean size (0.20 eV without RPBE)", "signs": "agree"}, "entrance": "PET-MAD pressed the molecule through the layer onto the slab and lifted it off in several ways, and DFT relaxed only the highest point of the lowest one or two, with the height of its centre held and springs that keep its bonds from stretching far, which can raise it. A point whose layer then moved by over 0.8 Å is passed over, so the easiest way in may be lower. It lay 4.9 Å from the slab, and at -0.67 eV against the free molecule in rev-vdW-DF2. So no clear barrier over the gas was seen, but the potential may hide one further in. The layer moved by up to 0.4 Å in that relaxation, so a point further in may lie higher.", "rates": {"about": "By transition-state theory, at kT/h over the highest in free energy of the top and the two sides, with no tunnelling, diffusion or count of equivalent paths. Where two fragments meet, a constant is per site, and is to be multiplied by both coverages. The adsorbate's atoms vibrate harmonically on a rigid slab, with imaginary modes and those under 50 cm⁻¹ raised to that, which understates the entropy of what is loosely bound. They leave out the layer's own vibrations and the entropy of its arrangements. The products apart have no energy here, so no rise to them is counted.", "°C": [200, 300, 400], "forward": {"rev-vdW-DF2_zero_point_change_to_the_top_eV": -0.01, "rev-vdW-DF2_prefactor_over_the_top_at_300_°C_per_s": "6.5e+12", "log10_rate_constant_per_s": {"rev-vdW-DF2": [6.4, 7.5, 8.3], "r²SCAN+rVV10": [6.9, 7.9, 8.7], "optB88-vdW": [7.6, 8.5, 9.2], "RPBE": [6.1, 7.3, 8.1], "range": [1.5, 1.2, 1.1], "range_without_RPBE": [1.2, 1.0, 0.9]}}, "from_the_gas": {"about": "Of an ideal gas that is trapped at every collision, and then either leaves or takes this step, on 15 sites a nm². It assumes a free way to where the path begins, which may be a ready hole in the layer, so the real chance may be orders of magnitude lower.", "collisions_per_site_and_s_at_10_Pa": [3300.0, 3000.0, 2800.0], "log10_chance_per_collision_if_the_way_in_is_free": {"rev-vdW-DF2": [0.0, 0.0, 0.0], "r²SCAN+rVV10": [0.0, 0.0, 0.0], "optB88-vdW": [0.0, 0.0, 0.0], "RPBE": [-30.9, -26.5, -23.4], "range": [30.9, 26.5, 23.4], "range_without_RPBE": [0.0, 0.0, 0.0]}}}, "in_rev-vdW-DF2": {"apart": {"WBr5*": "W to 2 Si; Br to 1 Si and 1 W; Br to 1 Si (×3)"}, "along_the_path": {"before": {"eV_against_the_top_on_the_structures_mesh": -0.06, "parting_W1–Br6_Å": 2.77, "bonded": "W to 2 Si and 1 W; Br to 1 Si (×3)"}, "top": {"eV_against_the_top_on_the_structures_mesh": 0.0, "parting_W1–Br6_Å": 3.33, "bonded": "W to 2 Si and 1 W; Br to 1 Si (×3)"}, "after": {"eV_against_the_top_on_the_structures_mesh": -0.23, "parting_W1–Br6_Å": 4.62, "bonded": "W to 2 Si and 1 W; Br to 1 Si (×2)"}}, "at_the_top": {"bonds_to_the_slab_Å": {"W1–Si(s)": [2.49, 2.56], "W1–W(s)": [3.17], "Br2–Si(s)": [2.7], "Br3–Si(s)": [2.33], "Br6–Si(s)": [2.37]}, "own_bonds_Å": {"W1–Br2": 2.55, "W1–Br3": 2.76, "W1–Br4": 2.5, "W1–Br5": 2.61}, "bader_charge_e": -1.46, "bader_charges_e": {"W1": 1.03, "Br2": -0.43, "Br3": -0.56, "Br4": -0.43, "Br5": -0.5, "Br6": -0.57}, "work_function_eV": {"the_layer_alone": 3.76, "with_it": 4.68}, "moment_of_the_cell_μB": 0.65, "wavenumbers_cm-1": "34i 48 53 60 72 77 87 92 105 113 118 122 135 163 180 188 213 230", "to_the_nearest_spectators_Å": ["Br6–H(l) 2.51", "Br3–H(l) 2.84", "Br4–C(l) 3.13"], "structure_Å": "W1 0.00 0.00 1.55; Br2 2.30 -0.65 2.43; Br3 -1.00 -2.52 2.10; Br4 0.36 2.39 2.15; Br5 -0.55 -0.11 4.10; Br6 -3.29 0.09 2.09; W(s) 0.32 -1.28 -1.33; Si(s) -0.65 1.10 -0.58; Si(s) 1.97 0.37 -0.05; Si(s) -1.17 -2.92 -0.19; Si(s) -4.15 0.25 -0.11; H(l) -4.80 -1.88 1.68; H(l) -2.89 -4.62 1.88; C(l) 2.65 4.43 2.80"}}, "notes": ["In RPBE the reactant lies above the free molecule at this structure, so barriers and rates from that state mean little there."], "notes_on_the_results": {"doubts": ["The top, with the layer, moves an atom of the slab by about 1.16 Å, so it doesn't simply lie on the face as that was cut."]}, "run_times": ["a search for a fragment's layers with the learned potential PET-MAD (165 atoms): 5,395 s on 16 vCPUs (AMD EPYC).", "anneals by molecular dynamics, and relaxations with a learned potential, and not DFT (120 atoms): 59 s on one shared H100.", "relaxations with a learned potential, and not DFT (120 atoms): 2 s on one shared H100.", "rev-vdW-DF2 relaxation of a slab in our DFT code, 5 runs (120 atoms): 147 to 315 s each on 16 vCPUs (AMD EPYC, Intel Xeon).", "rev-vdW-DF2 single point on a slab in our DFT code, with a search for lower electronic states, 2 runs (120 atoms): 36 to 214 s each on 16 vCPUs (AMD EPYC, Intel Xeon).", "a search for a fragment's poses with the learned potential PET-MAD (90 atoms): 1,563 s on 16 vCPUs (Intel Xeon).", "a search for a step's saddles with the learned potential PET-MAD, 2 runs (90 to 126 atoms): 1,406 to 1,686 s each on 16 vCPUs (AMD EPYC, Intel Xeon).", "a search for a fragment's poses among spectators with the learned potential PET-MAD (126 atoms): 1,416 s on 16 vCPUs (AMD EPYC).", "rev-vdW-DF2 search for a saddle and its ends in our DFT code, with the learned potential PET-MAD choosing the steps (126 atoms): 1,351 s on 16 vCPUs (Intel Xeon).", "r²SCAN+rVV10 single point on a slab in our DFT code, with a search for lower electronic states (120 atoms): 192 s on 16 vCPUs (AMD EPYC).", "optB88-vdW single point on a slab in our DFT code, with a search for lower electronic states (120 atoms): 80 s on 16 vCPUs (AMD EPYC).", "RPBE single point on a slab in our DFT code, with a search for lower electronic states (120 atoms): 56 s on 16 vCPUs (AMD EPYC).", "rev-vdW-DF2 single point on a slab in our DFT code, with a search for lower electronic states (126 atoms): 167 s on 32 vCPUs (AMD EPYC).", "r²SCAN+rVV10 single point on a slab in our DFT code, with a search for lower electronic states (126 atoms): 328 s on 32 vCPUs (AMD EPYC).", "optB88-vdW single point on a slab in our DFT code, with a search for lower electronic states (126 atoms): 326 s on 32 vCPUs (AMD EPYC).", "RPBE single point on a slab in our DFT code, with a search for lower electronic states (126 atoms): 90 s on 32 vCPUs (AMD EPYC).", "rev-vdW-DF2 force constants of an adsorbate by finite differences in our DFT code (126 atoms): 1,882 s on 16 vCPUs (Intel Xeon)."]}